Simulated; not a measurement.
{"formula": "BaYPd2As2", "space_group": "P-3m1", "property": "electric field gradients and quadrupole couplings", "method": {"name": "r²SCAN", "program": "dft", "known_error": "In our tests on 74 crystals, 83 quadrupole couplings of various elements lay typically 10% from the measured ones, and within 25% four times in five, though small ones can be far off."}, "notes": ["The gradients are for atoms at rest. Vzz is the tensor's principal value of largest size. A coupling is the size of eQVzz/h, for the isotope's tabulated quadrupole moment Q (Stone, IAEA, INDC(NDS)-0833, 2021)."], "caution": "Some of these results are doubtful; see the notes after them.", "structure": {"cell": {"a": 4.329, "c": 8.512}, "sites": [["Ba", "1a", 0, 0, 0], ["Y", "1b", 0, 0, 0.5], ["Pd", "2d", "1/3", "2/3", 0.2851], ["As", "2d", "1/3", "2/3", 0.7202]], "relaxed_in": "r²SCAN", "starting_structure": "a calculated one from the Alexandria database"}, "values": {"sites": {"Ba": {"Vzz_1e21_V_per_m2": -7.36, "asymmetry": 0.0, "isotope": "137Ba", "quadrupole_coupling_size_MHz": 42.0, "highest_NQR_line_MHz": 21.0}, "Y": {"Vzz_1e21_V_per_m2": 0.3, "asymmetry": 0.0}, "Pd": {"Vzz_1e21_V_per_m2": null}, "As": {"Vzz_1e21_V_per_m2": -10.8, "asymmetry": 0.0, "Vzz_axis": "along c", "isotope": "75As", "quadrupole_coupling_size_MHz": 81.0, "highest_NQR_line_MHz": 40.5}}}, "ground_state": {"method": "r²SCAN", "program": "dft", "energy_above_hull_meV_per_atom": 0, "magnetic_order": "none"}, "notes_on_the_results": {"notes": ["In 10²¹ V/m², Vzz comes out as +9.42 (asymmetry 0.00) at Pd. That isn't given as a value, since it's what is left of large parts that cancel, on which our codes have disagreed.", "By Löwdin's projections, As's p orbital along the axis of Vzz holds 1.43 electrons, and the two across it 1.25 each on average. These counts move charge from anions to cations, so they compare only between sites with like neighbours, and to about 0.03 electron. In our tests an imbalance of under 0.2 electron followed the gradient poorly.", "At Ba and Y, a coarser mesh of k-points may change the gradient by up to a quarter, or by 0.04 × 10²¹ V/m² where it is small."]}, "run_times": {"this_property": ["r²SCAN single point with electric field gradients (6 atoms, 3,630 k-points): 12 s on 16 vCPUs (AMD EPYC).", "r²SCAN single point with electric field gradients (6 atoms, 1,800 k-points): 27 s on 4 vCPUs (AMD EPYC).", "r²SCAN single point (6 atoms, 882 k-points): 22 s on 4 vCPUs (AMD EPYC).", "Together these used 6.5 vCPU-minutes."]}}